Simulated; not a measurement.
{"formula": "Ba2CuTeO6", "space_group": "P-1", "property": "the electronic and static permittivities, Born charges and optical vibrations at Γ", "method": {"name": "the dielectric response, starting from the crystal as relaxed in r²SCAN0", "program": "our DFT code", "run_in": "r²SCAN, with HSE06's ε∞", "as_run": ["A magnet's response isn't set up here in r²SCAN0, so the crystal was relaxed again in r²SCAN. Its cell is then 2.4% larger, and its gap on the k-mesh is 1.21 eV."], "in_general": "Perturbation theory gives the electronic permittivity and, except in most magnets, the Born charges. Where it can't take the ground state's functional, another stands in. Harmonic vibrations give the ions' part. Against measurements, r²SCAN's electronic permittivity was typically 5% off (HSE06's 2%), at worst 31% high or 66% low, and the top frequency 3%. Across 120 crystals, r²SCAN's static permittivity was typically 4% off below 20, and 21% above. Our DFT code gives the electrons' response and force constants. A repeat uses VASP. Our own scripts take slopes where runs give only forces or Berry phases, impose symmetry and sum rules, find the modes, and apply Gonze and Lee's formulas.", "caveats": ["Our DFT code calculated the vibrations at Γ and the Born charges in r²SCAN, from the forces and the Berry phases with atoms moved, for the relaxed crystal, in its magnetic order. Perturbation theory here doesn't take that functional with spin, so the electronic permittivity is HSE06's, on the same structure. In our tests HSE06's electronic permittivity was 5% below the measured one in MnO, and 7 to 25% below PBEsol+U's in four oxides."]}, "notes": ["A magnet's response isn't set up here in r²SCAN0, so the crystal was relaxed again in r²SCAN. Its cell is then 2.4% larger, and its gap on the k-mesh is 1.21 eV.", "Our DFT code calculated the vibrations at Γ and the Born charges in r²SCAN, from the forces and the Berry phases with atoms moved, for the relaxed crystal, in its magnetic order. Perturbation theory here doesn't take that functional with spin, so the electronic permittivity is HSE06's, on the same structure. In our tests HSE06's electronic permittivity was 5% below the measured one in MnO, and 7 to 25% below PBEsol+U's in four oxides."], "structure": {"cell": {"a": 5.693, "b": 5.842, "c": 10.049, "alpha": 74.1, "beta": 89.17, "gamma": 60.94}, "sites": [["Ba", "2i", 0.128, 0.7407, 0.3791], ["Ba", "2i", 0.2893, 0.4346, 0.8497], ["Cu", "2i", 0.3987, 0.1866, 0.2146], ["Te", "1a", 0, 0, 0], ["Te", "1f", 0.5, 0, 0.5], ["O", "2i", 0.1636, 0.6395, 0.1254], ["O", "2i", 0.1683, 0.2029, 0.3739], ["O", "2i", 0.1699, 0.0984, 0.12], ["O", "2i", 0.3137, 0.8895, 0.9042], ["O", "2i", 0.3713, 0.2686, 0.5962], ["O", "2i", 0.3796, 0.7946, 0.6373]], "relaxed_in": "r²SCAN0", "starting_structure": "a calculated one from the Open Quantum Materials Database"}, "values": {"electronic_permittivity": "3.92 (in HSE06, on the structure from r²SCAN)", "static_permittivity": 15.6, "refractive_index": "1.979 (in HSE06, on the structure from r²SCAN)", "birefringence": "0.088 (in HSE06, on the structure from r²SCAN)", "lowest_optical_vibration_at_Γ_in_cm⁻¹": "53 (in r²SCAN)", "highest_vibration_at_Γ_without_the_longitudinal_shift_in_cm⁻¹": "696 (in r²SCAN)", "highest_vibration_at_Γ_with_the_longitudinal_shift_in_cm⁻¹": 720}, "notes_on_the_results": {"notes": ["Electronic permittivity ε∞, with the ions held: principal values of 3.75, 3.89 and 4.10, with a mean of 3.92. Well below the gap and above the vibrations, the mean gives a refractive index of 1.979, and the birefringence is 0.088.", "Born charges in e, as means over directions, with their range over an element's sites: Ba +2.80 to +2.87, Cu +2.00, Te +4.61 to +5.50, O −2.25 to −1.99.", "Static permittivity, with the ions free and the cell held: principal values of 13.6, 16.1 and 17.2, with a mean of 15.6. Of the 11.7 that the ions add to the mean, 2.23 comes from the vibration at 112 cm⁻¹ (kinetic energy 43% Ba, 32% O and 23% Te), 1.29 from that at 129 cm⁻¹ (55% Ba, 16% Cu, 16% Te and 14% O) and 0.94 from that at 147 cm⁻¹ (40% Cu, 29% Te, 16% Ba and 15% O). The lowest vibration that adds 0.1 or more is at 59 cm⁻¹ (55% Ba, 25% Te and 18% O), and adds 0.12. The polar vibrations' mean frequency, weighted by what each adds and taken over inverse squares, is 135 cm⁻¹.", "Optical vibrations at Γ, without the longitudinal shift, run from 53 to 696 cm⁻¹, and number 57. The lowest one's kinetic energy is 49% O, 40% Ba and 11% Cu, and the highest one's 87% O and 12% Te. With the field that a long polar wave brings, the highest frequency in any direction is 720 cm⁻¹.", "For comparison, the crystal was relaxed again and calculated wholly in PBEsol, with a U of 7 eV on Cu. Its volume there is 1.2% smaller. That gives a mean electronic permittivity of 4.84 and a static one of 17.1, with the lowest vibration at 57 cm⁻¹."]}, "run_times": {"this_calculation": ["Our DFT code, r²SCAN single point, 2 runs (40 atoms, spin-polarised): 32 s (16 k-points) and 43 s (72 k-points) on 16 vCPUs.", "Our DFT code, r²SCAN relaxation (40 atoms, 16 k-points, spin-polarised, 7 steps): 74 s on 16 vCPUs (AMD EPYC).", "Our DFT code, r²SCAN single point with band energies, 3 runs (40 atoms, 72 k-points, spin-polarised): from 41 s (bands at 15 k-points) to 2.7 min (bands at 53 k-points) on 16 vCPUs (AMD EPYC), summing to 4.6 min.", "Our DFT code, r²SCAN finite-difference Γ-point phonons with their ground state (40 atoms, 48 k-points, spin-polarised): 2.8 h on 16 vCPUs (AMD EPYC).", "Our DFT code, r²SCAN single point with Berry-phase polarisation, 61 runs (40 atoms, 112 k-points, spin-polarised): 6.3 to 30 min each on 16 vCPUs, summing to 13 h.", "Our DFT code, HSE06 single point (40 atoms, 16 k-points, spin-polarised): 76 s on 16 vCPUs (AMD EPYC).", "Our DFT code, HSE06 DFPT permittivity and Born charges with their ground state (40 atoms, 16 k-points, spin-polarised): 61 min on 32 vCPUs (AMD EPYC).", "Our DFT code, PBEsol+U single point, 3 runs (40 atoms, spin-polarised): from 9 s (16 k-points) to 38 s (84 k-points) on 16 vCPUs (AMD EPYC), summing to 79 s.", "Our DFT code, PBEsol+U search for the lowest filling of the orbitals (40 atoms, 6 k-points, spin-polarised, light settings): 24 s on 4 vCPUs (AMD EPYC).", "Our DFT code, PBEsol+U relaxation (40 atoms, 16 k-points, spin-polarised, 7 steps): 55 s on 16 vCPUs (Intel Xeon).", "Our DFT code, PBEsol+U single point with band energies, 2 runs (40 atoms, 84 k-points, spin-polarised): 39 s (bands at 29 k-points) and 2.1 min (bands at 85 k-points) on 16 vCPUs (AMD EPYC).", "Our DFT code, PBEsol+U DFPT Γ-point phonons, permittivity and Born charges with their ground state (40 atoms, 36 k-points, 96-point k-mesh for the field's response in a reduced basis, spin-polarised): 3.6 h on 32 vCPUs (Intel Xeon).", "Together these used 398 vCPU-hours."]}}